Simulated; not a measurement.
{"formula": "Ag6TeS2", "space_group": "C2/c", "property": "band gap under pressure", "method": {"name": "r²SCAN, from cells of slightly less and more volume with the shape and atoms relaxed, at 0 K", "program": "dft", "known_error": "In our tests of r²SCAN on nine mostly stiff crystals without moments, the gap's dE/d ln V was on average 1.0 eV from the measured one and its dE/dP 7 meV per GPa, though a soft crystal's error per GPa can be many times that."}, "notes": ["The slopes leave out spin–orbit coupling, which can change them.", "The remaining notes are on the crystal's structure and ground state.", "r²SCAN puts Cu's and Ag's filled d levels too high, so such a compound's gap is typically 0.6 to 1.1 eV too narrow, and can close."], "caution": "Some of these results are doubtful; see the notes after them.", "structure": {"cell": {"a": 14.929, "b": 7.002, "c": 9.158, "beta": 124.72}, "sites": [["Ag", "8f", 0.0924, 0.233, 0.1995], ["Ag", "8f", 0.1076, 0.461, 0.928], ["Ag", "8f", 0.1347, 0.1323, 0.5743], ["Te", "4e", 0, 0.929, 0.25], ["S", "8f", 0.1808, 0.4579, 0.7389]], "relaxed_in": "r²SCAN", "starting_structure": "a calculated one from the Alexandria database"}, "values": {"gap_slope_with_pressure_meV_per_GPa": null, "gap_slope_with_log_volume_eV": null, "least_direct_gap_slope_with_log_volume_eV": null, "hydrostatic_bulk_modulus_GPa": 37.5}, "ground_state": {"method": "r²SCAN", "program": "dft", "energy_above_hull_meV_per_atom": 29, "band_gap_eV": 0.52, "band_gap_with_spin_orbit_eV": 0.52, "magnetic_order": "none"}, "notes_on_the_results": {"notes": ["With 2% less and more volume (steps of 0.02 in ln V), and the shape and atoms relaxed, the pressure changes by +0.75 and −0.75 GPa, which is a bulk modulus of 37.5 GPa. Each 1% of volume changes a by 1.00%, b by −0.04% and c by 0.27%, and the angles too.", "The r²SCAN gap changes by −74 meV when squeezed and by +59 meV when stretched. Those make no single slope. The squeezed side alone gives a dE/d ln V of 3.68 eV and the stretched side 2.93, and neither counts as a result.", "The least direct gap changes by −15 meV when squeezed and by −10 meV when stretched. Those make no single slope. The squeezed side alone gives a dE/d ln V of 0.77 eV and the stretched side −0.51, and neither counts as a result.", "Its elastic constants didn't settle whether the structure is mechanically stable, and these results are for it with its symmetry kept."]}, "run_times": {"this_property": ["r²SCAN relaxation in a fixed cell, 9 runs (18 atoms, 96 k-points): from 16 s (1 step) to 1.8 min (6 steps) on 16 vCPUs, summing to 6.9 min.", "r²SCAN single point with band energies, 3 runs (18 atoms, 72 k-points): from 14 s (bands at 33 k-points) to 19 s (bands at 47 k-points) on 16 vCPUs (Intel Xeon), summing to 50 s.", "Together these used 2.1 vCPU-hours."]}}